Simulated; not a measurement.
{"formula": "Na3Li3HgCl8", "space_group": "R-3m", "property": "electric field gradients and quadrupole couplings", "method": {"name": "r²SCAN", "program": "dft", "known_error": "These runs use's own PAW data, which differ from the ground state's."}, "notes": ["The gradients are for atoms at rest. Vzz is the tensor's principal value of largest size. A coupling is the size of eQVzz/h, for the isotope's tabulated quadrupole moment Q (Stone, IAEA, INDC(NDS)-0833, 2021). A site's number counts its element's sites in the structure's order.", "Spin–orbit coupling is left out, which can move the gradients at and beside Hg. In our tests it moved some heavy elements' by next to nothing, and Bi's in Bi₂Se₃ by over half.", "We haven't compared a gradient at Hg with measurement, so the known error doesn't cover it.", "The remaining notes are on the crystal's structure and ground state.", "The gap of a halide in r²SCAN is typically 25 to 35% too narrow, by our tests."], "caution": "Some of these results are doubtful; see the notes after them.", "structure": {"cell": {"a": 7.577, "c": 19.049}, "sites": [["Na", "9d", 0.5, 0, 0.5], ["Li", "9e", 0.5, 0, 0], ["Hg", "3a", 0, 0, 0], ["Cl", "6c", 0, 0, 0.2564], ["Cl", "18h", 0.1631, 0.8369, 0.5892]], "relaxed_in": "r²SCAN", "starting_structure": "a calculated one from the Alexandria database"}, "values": {"sites": {"Na": {"Vzz_1e21_V_per_m2": -0.23, "asymmetry": 0.94, "isotope": "23Na", "quadrupole_coupling_size_MHz": 0.577, "highest_NQR_line_MHz": 0.328}, "Li": {"Vzz_1e21_V_per_m2": -0.013, "asymmetry": 0.05, "isotope": "7Li", "quadrupole_coupling_size_MHz": 0.013, "highest_NQR_line_MHz": 0.006}, "Hg": {"Vzz_1e21_V_per_m2": 3.05, "asymmetry": 0.0, "Vzz_axis": "along c", "isotope": "201Hg", "quadrupole_coupling_size_MHz": 28.5, "highest_NQR_line_MHz": 14.3}, "Cl1": {"Vzz_1e21_V_per_m2": 0.33, "asymmetry": 0.0, "isotope": "35Cl", "quadrupole_coupling_size_MHz": 0.659, "highest_NQR_line_MHz": 0.33}, "Cl2": {"Vzz_1e21_V_per_m2": 5.12, "asymmetry": 0.06, "isotope": "35Cl", "quadrupole_coupling_size_MHz": 10.1, "highest_NQR_line_MHz": 5.06}}}, "ground_state": {"method": "r²SCAN", "program": "dft", "energy_above_hull_meV_per_atom": 19, "magnetic_order": "none"}, "notes_on_the_results": {"notes": ["Where the asymmetry is near 1, Vzz's sign and axis say little."]}, "run_times": {"this_property": ["r²SCAN single point with electric field gradients (15 atoms, 5×5×5 k-mesh): 8 s on 4 vCPUs (Intel Xeon)."]}}